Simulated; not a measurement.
{"formula": "SrPd4Si", "space_group": "Pmma", "property": "relaxed structure and formation energy", "method": {"name": "r²SCAN", "program": "dft", "known_error": "On alloys and other crystals with few anions or none in our tests, it missed measured formation enthalpies by 0.05 eV per atom and volumes by 1.5% on average. Its competing phases and elements may have used any of our builds. Put on one zero, their energies agreed within 0.13 meV per atom in nine of ten, but about one magnetic run in fifty ended in another state."}, "notes": ["A learned potential took the relaxation's first steps, and DFT finished it. No distortion of lower symmetry was looked for, except any that an order of spins or orbitals brings, so the crystal may be unstable against one.", "The hull is built from a list of measured and predicted phases of these elements, in the same method. Most of those were relaxed by a learned potential and then loosely by DFT, which in a few left the potential's cell as it was.", "In our tests the cohesive energies of 22 transition metals missed by 0.4 eV per atom on average, and a compound carries its elements' errors in proportion.", "The states at the Fermi level are averaged over about 0.1 eV.", "A label such as Pd1 counts that element's sites, in the structure's order.", "The formation energy is relative to fcc Sr (ferromagnetic in r²SCAN, unlike the real metal; the moments lower that metal by about 8 meV per Sr atom), fcc Pd (ferromagnetic in r²SCAN, unlike the real metal; the moments lower that metal by about 10 meV per Pd atom) and diamond Si."], "caution": "Some of these results are doubtful; see the notes after them.", "structure": {"cell": {"a": 7.884, "b": 3.834, "c": 7.151}, "sites": [["Sr", "2e", 0.25, 0, 0.3755], ["Pd", "2a", 0, 0, 0], ["Pd", "2f", 0.25, 0.5, 0.0442], ["Pd", "4j", 0.0697, 0.5, 0.7096], ["Si", "2e", 0.25, 0, 0.8125]], "relaxed_in": "r²SCAN", "before_relaxation": {"source": "a calculated one from the Alexandria database", "space_group": "Pmma", "cell": {"a": 7.923, "b": 3.887, "c": 7.188}, "sites": [["Sr", "2e", 0.25, 0, 0.376], ["Pd", "2a", 0, 0, 0], ["Pd", "2f", 0.25, 0.5, 0.0451], ["Pd", "4j", 0.0686, 0.5, 0.7083], ["Si", "2e", 0.25, 0, 0.8115]]}}, "values": {"formation_energy_eV_per_atom": -0.605, "energy_above_hull_meV_per_atom": 112, "cohesive_energy_eV_per_atom": 4.42, "band_gap_eV": 0.0, "states_at_fermi_level_per_eV_per_atom": 0.33, "unenhanced_sommerfeld_coefficient_mJ_per_K2_per_mol_of_atoms": 0.78, "density_g_per_cm3": 8.32, "volume_Å3_per_atom": 18.01, "magnetic_order": "none", "dimensions_of_bonding": 3, "is_polar": false, "nearest_neighbours_Å": {"Pd–Si": 2.38, "Sr–Pd": 3.05}, "neighbours": {"Sr": "12 Pd at 3.05 to 3.38 Å and 1 Si at 3.12 Å", "Pd1": "2 Si at 2.38 Å (180° apart), 8 Pd (4 at 2.77 and 4 at 2.88 Å) and 2 Sr at 3.33 Å", "Pd2": "2 Si at 2.53 Å, 8 Pd (4 at 2.77, 2 at 2.78 and 2 at 3.07 Å) and 2 Sr at 3.05 Å", "Pd3": "2 Si at 2.50 Å (100° apart), 6 Pd at 2.78 to 3.19 Å and 4 Sr (2 at 3.22 and 2 at 3.38 Å)", "Si": "8 Pd (2 at 2.38, 4 at 2.50 and 2 at 2.53 Å) and 1 Sr at 3.12 Å"}, "shortest_distances_of_other_pairs_Å": {"Sr–Sr": 3.83, "Si–Si": 3.83}, "lowest_mixture_of_other_formulas": [{"formula": "Sr3Pd20Si6", "space_group": "Fm-3m", "share_of_atoms": 0.439, "formation_energy_eV_per_atom": -0.704, "structure_is_from": "Alexandria"}, {"formula": "Sr2Pd6Si", "space_group": "R-3m", "share_of_atoms": 0.409, "formation_energy_eV_per_atom": -0.707, "structure_is_by_analogy": true}, {"formula": "SrPd3Si", "space_group": "P4mm", "share_of_atoms": 0.151, "formation_energy_eV_per_atom": -0.775, "structure_is_by_analogy": true}], "energy_above_that_mixture_meV_per_atom": 112}, "notes_on_the_results": {"notes": ["Another structure of this formula, one from OQMD in space group Pnma, lies 84 meV per atom below the crystal. That structure has a formation energy of −0.689 eV per atom and 18.5 Å³ per atom, and is listed with 24 atoms in its primitive cell. On its own mesh of k-points, that structure's gap is zero in r²SCAN.", "No lower state came from starting with parallel spins."]}, "run_times": {"relaxation_and_ground_state": ["The learned potential PET-MAD, first guess at the structure, which DFT may not use (12 atoms): 12 s on 4 vCPUs (AMD EPYC).", "r²SCAN single point, 4 runs (12 atoms): from 16 s (160 k-points, light settings) to 29 s (160 k-points, spin-polarised, light settings) on 4 vCPUs (Intel Xeon), summing to 92 s.", "r²SCAN single point (12 atoms, 440 k-points): 17 s on 16 vCPUs (Intel Xeon).", "r²SCAN relaxation, 2 runs (12 atoms): 18 s (440 k-points, 4 steps) and 25 s (200 k-points, 6 steps) on 16 vCPUs (Intel Xeon).", "r²SCAN single point with band energies (12 atoms, 216 k-points, bands at 210 k-points): 13 s on 16 vCPUs (Intel Xeon).", "Together these used 26 vCPU-minutes."]}}